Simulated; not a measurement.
{"material": "amorphous SiO₂/largely crystalline HfO₂ with an oxide layer of 75% Sr and 25% Nd", "family": "dipole layers between amorphous silica and largely crystalline hafnia", "design": {"dopant": "Nd", "codopant": "Sr", "share": 75}, "added_cations_1e14_per_cm2": {"Nd": 1.81, "Sr": 5.44}, "method": "Learned potentials made this structure. NEP89 quenched the two films, and PET-MAD relaxed them, and then, with every mass set to 25 u, melted the middle of the stack at 5000 K, held it at 3200 K for 4.5 ps, cooled it to 1400 K in 9 ps and then to 100 K, and relaxed it. r²SCAN in our DFT code at 500 eV (PAW, Γ point, dipole correction) then relaxed it for up to 12 steps, towards 0.12 eV/Å. Atoms tagged 0 stayed where the potentials put them, and those tagged 2 moved as one body. The undoped stacks' and crystalline oxides' values were calculated beforehand in our DFT code, with the same PAW files. A threshold shift is the vacuum step of a blank, which is the same stack with a layer of HfO₂, less this stack's. The learned potential is poor for open 4f shells, so it melted La in place of Nd, and only the DFT relaxation tells the two apart. There Nd is trivalent, with its 4f electrons held in the core, so their levels are left out of the gap.", "check_against_measurements": "This method missed its check: for six elements, differences between mean shifts were 0.32 V off, where 0.25 was allowed and predicting no change gives 0.44. That supports a large change's direction, and not its size. The other quantities are unchecked. No measured shift was compared for Nd. Measured with Sr alone, in other stacks: the most negative of five caps of unknown dose (Kirsch et al., Applied Physics Letters, 2008), whose shifts were 0.25 to 0.6 V in size (Sivasubramani et al., VLSI Symposium 2007).", "limits": "There is no silicon channel, gate metal or fixed charge, and the layer was put at the interface by hand. The potentials have no explicit long-range electrostatics. PET-MAD's energies favour large dipoles more than r²SCAN's do, so it probably exaggerates differences between layers. The slab's free faces can set its gap. The melt's height is fixed by an assumed volume for each oxide, which the added thickness mostly repeats.", "note": "This is one small glass. Its step scatters from glass to glass by 0.6 to 1.2 V, depending on the layer, so only the mean of many is a prediction. A state's shares are as our DFT code divides it among the atoms, and another division would give other shares.", "caution": "Some of these results are doubtful; see the notes after them.", "zero_of_the_shifts": "The blank only adds HfO₂ to HfO₂, which should shift nothing, yet its vacuum step lies 0.26 ± 0.05 V from that of the stack with no layer, for an unknown cause. So the zero of these shifts is unsure by about that much, and those from the blank were mostly more negative than the measured ones.", "threshold_shift_of_all_cells_V": {"mean": -0.955, "standard_error": 0.083, "cells": 128, "mean_from_the_stack_with_no_layer": -0.69}, "r2SCAN": {"vacuum_step_hafnia_less_silica_eV": -0.872, "slab_gap_eV": 4.109, "highest_filled_state_shares": {"O": 0.93, "Si": 0.01, "Hf": 0.01, "Sr": 0.04, "Nd": 0.01}, "lowest_empty_state_shares": {"O": 0.39, "Si": 0.0, "Hf": 0.6, "Sr": 0.0, "Nd": 0.0}, "threshold_shift_V": -0.404, "largest_force_left_eV_per_angstrom": 0.086, "dopants": {"Nd": {"effective_coordination_number": 5.74, "oxygen_bond_angstrom": 2.411, "share_of_its_oxygens_on_Si": 0.31, "share_of_its_oxygens_on_Hf": 0.62}, "Sr": {"effective_coordination_number": 4.97, "oxygen_bond_angstrom": 2.468, "share_of_its_oxygens_on_Si": 0.54, "share_of_its_oxygens_on_Hf": 0.54}}, "Si_O_Si_bridges": 43, "oxygens_on_one_Si": 10, "O_O_bonds": 0}, "structure_from_the_learned_potentials": {"cell_angstrom": [10.5, 10.5, 29.0], "elements": "O O O O O O Si O Si Si Si O O O O O Si Si Si O O O O O O Si Si Si O O O Si O O O O Si O O O O Si O O O O Si Si O O Si Si O O Si O O O O O Si Si Si Si O O O Si O O O Si O O Hf O O Hf Hf Hf O O O Hf O O O O Hf O O O Hf O O Hf O O O O Hf O Hf O O Hf O O O O O O Hf Hf Hf O Hf Hf O O O Hf Hf O Hf O O O Hf O Hf O O O O O O O O Hf Hf O O Hf Sr Sr O O O O Nd O O Sr Sr O Sr Nd O Sr O", "tags": "01000110010010111010110110011101111010000110111101110000110000011010101022221112112112212212212122211122122221112211111112221112121121212122221111111111111111111", "positions_angstrom": [[2.609, 7.785, 8.223], [6.872, 2.505, 11.522], [5.663, 5.964, 8.44], [4.306, 8.141, 6.275], [8.296, 1.01, 6.111], [1.118, 10.093, 14.62], [7.995, 9.556, 11.31], [8.242, 5.737, 7.435], [5.286, 4.387, 8.374], [0.142, 4.81, 11.751], [10.488, 8.053, 6.389], [6.395, 3.799, 7.364], [5.498, 0.917, 13.059], [2.153, 3.563, 5.655], [5.786, 3.759, 9.76], [1.158, 9.783, 9.489], [1.947, 7.062, 11.948], [8.825, 5.439, 5.948], [1.288, 8.182, 9.078], [3.838, 4.085, 7.712], [4.999, 1.002, 10.349], [1.043, 8.038, 12.915], [0.274, 1.742, 5.944], [8.661, 3.458, 9.592], [9.62, 6.074, 11.686], [6.728, 1.001, 6.442], [0.624, 3.317, 6.189], [6.382, 10.281, 13.841], [7.964, 6.887, 9.59], [9.399, 10.215, 10.734], [6.477, 1.127, 8.069], [5.82, 0.166, 9.236], [7.317, 5.119, 11.348], [8.025, 6.117, 15.59], [4.118, 2.862, 12.079], [6.797, 8.0, 7.459], [10.369, 3.348, 9.26], [1.538, 8.068, 5.871], [9.853, 0.628, 8.139], [2.889, 5.972, 6.199], [6.051, 10.086, 6.018], [9.491, 6.694, 16.163], [0.34, 1.894, 9.957], [4.785, 4.361, 5.295], [7.174, 0.329, 15.202], [3.493, 7.023, 12.178], [5.275, 1.855, 11.728], [10.427, 0.335, 9.606], [9.567, 6.902, 5.651], [0.516, 4.471, 10.192], [1.028, 8.476, 14.465], [8.197, 6.515, 11.13], [9.976, 4.324, 5.619], [4.895, 9.647, 8.339], [7.15, 6.618, 8.252], [6.222, 2.207, 5.458], [9.042, 7.398, 17.572], [1.342, 7.36, 10.448], [7.487, 4.775, 5.186], [0.604, 3.731, 7.743], [3.409, 4.463, 6.178], [5.507, 8.925, 7.021], [6.265, 3.812, 5.744], [7.266, 3.714, 10.468], [5.569, 9.019, 14.324], [0.049, 7.833, 8.04], [10.129, 3.532, 12.539], [2.859, 7.511, 6.639], [10.065, 7.98, 15.19], [9.984, 9.557, 6.04], [7.686, 10.261, 12.753], [9.77, 0.587, 6.532], [9.094, 3.859, 21.8], [2.102, 9.11, 21.807], [7.345, 0.024, 22.286], [3.845, 1.464, 23.814], [0.283, 4.979, 20.171], [6.414, 1.501, 16.851], [2.194, 4.473, 19.595], [5.596, 2.611, 23.388], [1.491, 5.485, 12.371], [2.303, 6.376, 18.924], [3.85, 9.155, 23.766], [2.185, 0.894, 19.267], [2.18, 9.452, 18.338], [2.098, 6.388, 21.998], [7.348, 6.715, 23.81], [2.23, 4.03, 17.664], [7.346, 5.274, 22.284], [2.097, 3.86, 21.803], [2.26, 3.276, 14.927], [5.6, 3.857, 21.802], [3.846, 0.023, 22.289], [4.305, 7.932, 19.758], [9.096, 9.108, 21.804], [6.687, 4.754, 16.562], [0.348, 6.714, 23.812], [5.595, 1.137, 22.0], [7.347, 1.465, 23.81], [9.426, 9.862, 18.398], [5.604, 6.445, 19.495], [4.578, 1.425, 15.905], [9.096, 2.612, 23.385], [3.848, 3.906, 23.76], [0.188, 5.639, 16.208], [2.099, 7.859, 23.39], [2.097, 1.138, 21.999], [0.346, 1.466, 23.812], [3.849, 6.713, 23.81], [0.428, 0.447, 20.186], [8.364, 4.462, 17.725], [4.164, 5.007, 20.144], [0.347, 0.025, 22.288], [3.847, 5.274, 22.284], [8.995, 8.324, 19.431], [7.465, 10.342, 20.197], [5.453, 2.894, 19.784], [3.515, 3.055, 16.355], [7.226, 5.313, 20.172], [8.28, 1.394, 17.539], [3.325, 2.585, 19.699], [5.598, 7.86, 23.386], [2.097, 2.611, 23.388], [0.346, 9.156, 23.763], [5.569, 9.664, 19.488], [3.73, 10.427, 20.208], [2.22, 1.399, 17.317], [9.097, 1.135, 21.998], [2.177, 8.139, 19.808], [5.595, 9.108, 21.801], [8.984, 1.073, 19.417], [5.629, 1.162, 18.839], [5.598, 6.386, 21.995], [4.624, 4.634, 15.636], [7.344, 9.157, 23.76], [7.581, 2.631, 19.946], [7.347, 3.908, 23.762], [5.597, 3.45, 17.861], [0.344, 3.907, 23.759], [0.347, 5.275, 22.285], [9.098, 7.86, 23.389], [9.098, 6.387, 21.998], [0.252, 7.802, 20.057], [8.914, 4.175, 19.618], [1.283, 1.828, 13.311], [3.847, 4.895, 13.214], [10.039, 1.967, 14.987], [6.919, 7.988, 19.382], [5.325, 9.6, 17.485], [5.641, 6.283, 17.539], [0.007, 3.333, 16.621], [10.208, 2.692, 18.987], [6.987, 3.045, 15.62], [8.19, 2.476, 13.64], [9.577, 10.385, 16.027], [6.928, 9.841, 10.117], [2.73, 6.15, 16.62], [3.287, 9.987, 16.21], [2.306, 7.953, 15.29], [6.716, 8.163, 16.286], [7.946, 7.987, 11.775]]}, "structure_after_r2SCAN": {"cell_angstrom": [10.5, 10.5, 29.0], "elements": "O O O O O O Si O Si Si Si O O O O O Si Si Si O O O O O O Si Si Si O O O Si O O O O Si O O O O Si O O O O Si Si O O Si Si O O Si O O O O O Si Si Si Si O O O Si O O O Si O O Hf O O Hf Hf Hf O O O Hf O O O O Hf O O O Hf O O Hf O O O O Hf O Hf O O Hf O O O O O O Hf Hf Hf O Hf Hf O O O Hf Hf O Hf O O O Hf O Hf O O O O O O O O Hf Hf O O Hf Sr Sr O O O O Nd O O Sr Sr O Sr Nd O Sr O", "tags": "01000110010010111010110110011101111010000110111101110000110000011010101022221112112112212212212122211122122221112211111112221112121121212122221111111111111111111", "positions_angstrom": [[2.609, 7.785, 8.223], [7.026, 2.578, 11.52], [5.663, 5.964, 8.44], [4.306, 8.141, 6.275], [8.296, 1.01, 6.111], [1.83, 10.591, 14.346], [8.096, 9.584, 11.231], [8.242, 5.737, 7.435], [5.286, 4.387, 8.374], [0.419, 5.023, 11.624], [10.488, 8.053, 6.389], [6.395, 3.799, 7.364], [5.667, 1.028, 13.064], [2.153, 3.563, 5.655], [5.872, 3.812, 9.764], [1.255, 9.877, 9.346], [2.259, 7.261, 11.802], [8.825, 5.439, 5.948], [1.302, 8.257, 9.037], [3.838, 4.085, 7.712], [5.123, 1.022, 10.382], [1.621, 8.352, 12.831], [0.274, 1.742, 5.944], [8.762, 3.578, 9.614], [9.76, 6.164, 11.59], [6.728, 1.001, 6.442], [0.624, 3.317, 6.189], [6.743, 10.572, 13.84], [7.976, 6.891, 9.58], [9.511, 10.192, 10.654], [6.477, 1.127, 8.069], [5.858, 0.149, 9.237], [7.41, 5.183, 11.393], [8.782, 6.7, 15.409], [4.281, 2.951, 12.029], [6.797, 8.0, 7.459], [10.451, 3.434, 9.274], [1.538, 8.068, 5.871], [9.853, 0.628, 8.139], [2.889, 5.972, 6.199], [6.051, 10.086, 6.018], [10.264, 7.212, 15.985], [0.386, 1.958, 9.927], [4.785, 4.361, 5.295], [7.746, 0.734, 14.987], [3.822, 7.156, 11.787], [5.445, 1.929, 11.722], [10.509, 0.393, 9.569], [9.567, 6.902, 5.651], [0.695, 4.612, 10.061], [1.722, 8.972, 14.312], [8.302, 6.568, 11.114], [9.976, 4.324, 5.619], [4.895, 9.647, 8.339], [7.15, 6.618, 8.252], [6.222, 2.207, 5.458], [9.901, 7.853, 17.456], [1.38, 7.517, 10.438], [7.487, 4.775, 5.186], [0.604, 3.731, 7.743], [3.409, 4.463, 6.178], [5.507, 8.925, 7.021], [6.265, 3.812, 5.744], [7.357, 3.794, 10.473], [5.944, 9.402, 14.553], [0.049, 7.833, 8.04], [10.536, 3.7, 12.387], [2.859, 7.511, 6.639], [10.771, 8.559, 15.082], [9.984, 9.557, 6.04], [7.857, 10.374, 12.622], [9.77, 0.587, 6.532], [9.954, 4.513, 21.548], [2.962, 9.764, 21.555], [8.205, 0.677, 22.034], [4.705, 2.118, 23.562], [1.121, 5.573, 19.899], [7.076, 1.981, 16.706], [3.031, 5.118, 19.336], [6.456, 3.264, 23.136], [1.746, 5.726, 12.25], [3.177, 7.014, 18.678], [4.71, 9.809, 23.514], [3.016, 1.514, 18.99], [3.044, 10.053, 18.063], [2.958, 7.042, 21.746], [8.208, 7.368, 23.558], [3.016, 4.654, 17.417], [8.206, 5.927, 22.032], [2.957, 4.514, 21.551], [2.945, 3.858, 14.725], [6.46, 4.511, 21.549], [4.706, 0.676, 22.037], [5.169, 8.537, 19.551], [9.956, 9.762, 21.552], [7.459, 5.249, 16.272], [1.208, 7.368, 23.56], [6.455, 1.79, 21.748], [8.207, 2.119, 23.558], [10.297, 10.396, 18.242], [6.464, 7.06, 19.245], [5.288, 1.975, 15.68], [9.956, 3.265, 23.133], [4.708, 4.559, 23.508], [0.974, 6.18, 15.915], [2.959, 8.513, 23.138], [2.957, 1.791, 21.747], [1.206, 2.119, 23.56], [4.709, 7.366, 23.558], [1.287, 1.103, 19.936], [9.165, 4.976, 17.425], [5.03, 5.622, 19.887], [1.207, 0.678, 22.036], [4.707, 5.927, 22.032], [9.879, 8.855, 19.25], [8.282, 10.974, 19.975], [6.268, 3.544, 19.565], [4.238, 3.601, 16.116], [8.116, 5.988, 19.912], [8.947, 1.812, 17.343], [4.13, 3.212, 19.428], [6.458, 8.514, 23.134], [2.957, 3.264, 23.136], [1.206, 9.81, 23.511], [6.398, 10.292, 19.292], [4.534, 11.024, 19.964], [2.96, 1.995, 17.043], [9.957, 1.788, 21.746], [3.06, 8.778, 19.57], [6.455, 9.762, 21.549], [9.79, 1.661, 19.166], [6.406, 1.789, 18.714], [6.458, 7.039, 21.743], [5.389, 5.133, 15.344], [8.204, 9.81, 23.508], [8.415, 3.266, 19.706], [8.207, 4.561, 23.51], [6.393, 4.01, 17.622], [1.204, 4.561, 23.507], [1.207, 5.929, 22.033], [9.958, 8.514, 23.137], [9.958, 7.041, 21.746], [1.15, 8.407, 19.877], [9.743, 4.772, 19.32], [1.956, 2.298, 13.166], [4.406, 5.174, 12.957], [10.718, 2.458, 14.864], [7.743, 8.634, 19.03], [6.134, 10.327, 17.282], [6.414, 6.811, 17.301], [0.834, 3.938, 16.363], [10.982, 3.27, 18.641], [7.709, 3.51, 15.397], [8.762, 2.625, 13.507], [10.371, 10.921, 15.892], [7.016, 9.825, 10.041], [3.698, 6.752, 16.382], [4.054, 10.508, 15.972], [3.018, 8.522, 15.143], [7.559, 8.724, 16.29], [8.034, 8.034, 11.755]]}, "notes_on_the_results": {"known_limit": "Where our DFT code holds a lanthanide's 4f shell in the core, it uses pslibrary's PAW files with an added f projector. That projector was set by agreement with VASP, so a repeat in VASP isn't wholly independent. "}, "run_times": ["melt and quench of 2 cells with the learned potential PET-MAD, 64 runs (161 atoms): 1,930 to 5,712 s each on 4 vCPUs (AMD EPYC, Intel Xeon).", "r²SCAN relaxation in our DFT code, 128 runs (161 atoms): 146 to 1,354 s each on 16 vCPUs (AMD EPYC, Intel Xeon).", "HSE06 single point in our DFT code, 4 runs (161 atoms): 535 to 1,103 s each on 16 vCPUs (AMD EPYC, Intel Xeon)."]}